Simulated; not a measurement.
{"material": "Pd₂₀Sb₇ with Zn on 2 of 20 Pd sites and Bi on 2 of 7 Sb sites", "family": "alloyed compounds of solder joints and wire bonds", "design": {"compound": "Pd20Sb7", "pad_additive": "Zn", "pad_percent": 10, "solder_additive": "Bi", "solder_percent": 30}, "formula": "Pd18Zn2Sb5Bi2", "started_from": "a measured structure of the plain compound (Wopersnow and Schubert, Journal of the Less Common Metals, 1977; Crystallography Open Database 9012386)", "space_group_of_that_start": "R-3", "method": "r²SCAN, at 0 K, with the cell and atoms relaxed and without spin–orbit coupling", "check_against_measurements": {"summary": "For plain compounds the change of volume passed its check against diffraction, where differences between two missed by 1.6 percentage points (root mean square, 106 crystals), or 2.1 for those of Fe and Co (19). So did an additive's effect on it in alloys without Fe or Co, missing by 0.8 in 10 series. The heat was compared with calorimetry on 52 crystals, and on 11 additions, whose effects it missed by 3.7 kJ for each mole of atoms, against a bar of 2.5, and the energy above rivals is unchecked.", "properties": {"change of volume": {"bar": "missed, with an error in an additive's effect of 1.01 percentage points in alloys with Fe or Co, the only ones that missed, against a bar of 1 and 1.7 for predicting no change", "least_change_taken_as_resolved": "2.2 percentage points"}, "heat of reaction": {"bar": "missed, with an error in a change of 11 kJ for each mole of atoms, against a bar of 8 and 27 for predicting no change", "least_change_taken_as_resolved": "11.1 kJ/mol of atoms"}}}, "warnings": "The compound is in the lowest of the ordered structures that were tried, which isn't always the one that is known, and it may form only when hot or under pressure. Most measured compounds of Cu, Ni, Fe and Co give out more heat than is calculated, so a positive heat needn't mean that one doesn't form. The rivals are the elements and a list of binary compounds, calculated in the same way, with no solid solutions or ternary compounds. Phonons aren't tested.", "volume_change_on_forming_from_the_solid_elements_percent": -13.96, "heat_of_formation_kJ_per_mole_of_atoms": -38.22, "energy_above_its_rivals_kJ_per_mole_of_atoms": 5.56, "rivals_lowest_mixture_by_shares_of_the_atoms": {"Pd2Zn": 0.074, "Pd8Sb3": 0.679, "PdBi": 0.148, "PdZn": 0.099}, "largest_move_of_an_atom_on_relaxing_angstrom": 1.61, "largest_strain_of_the_cells_shape_percent": 1.9, "passes_the_test_of_stability": false, "test_of_stability": "On relaxing, no atom moves by over 0.6 Å and the cell's shape strains by at most 12%. The crystal also lies at most 5 kJ for each mole of atoms above its rivals, or, if the compound without additives already lies above its own rivals, at most 5 kJ more than that.", "volume_cubic_angstrom_per_atom": 16.864, "density_g_per_cm3": 11.207, "structure_before_relaxing": {"cell_angstrom": [[7.8102, 0.0, 0.0], [-1.243, 7.7106, 0.0], [-1.243, -1.4594, 7.5713]], "symbols": ["Pd", "Pd", "Pd", "Pd", "Pd", "Pd", "Pd", "Pd", "Pd", "Pd", "Pd", "Zn", "Pd", "Zn", "Pd", "Pd", "Pd", "Pd", "Pd", "Pd", "Sb", "Sb", "Sb", "Sb", "Bi", "Sb", "Bi"], "fractional_positions": [[0.3774, 0.3774, 0.3774], [0.6226, 0.6226, 0.6226], [0.4769, 0.6614, 0.206], [0.5231, 0.3386, 0.794], [0.206, 0.4769, 0.6614], [0.794, 0.5231, 0.3386], [0.6614, 0.206, 0.4769], [0.3386, 0.794, 0.5231], [0.2242, 0.3386, 0.0015], [0.7758, 0.6614, 0.9985], [0.0015, 0.2242, 0.3386], [0.9985, 0.7758, 0.6614], [0.3386, 0.0015, 0.2242], [0.6614, 0.9985, 0.7758], [0.988, 0.1438, 0.6873], [0.012, 0.8562, 0.3127], [0.6873, 0.988, 0.1438], [0.3127, 0.012, 0.8562], [0.1438, 0.6873, 0.988], [0.8562, 0.3127, 0.012], [0.0, 0.0, 0.0], [0.7235, 0.8766, 0.4543], [0.2765, 0.1234, 0.5457], [0.4543, 0.7235, 0.8766], [0.5457, 0.2765, 0.1234], [0.8766, 0.4543, 0.7235], [0.1234, 0.5457, 0.2765]]}, "structure_after_relaxing": {"cell_angstrom": [[7.7106, 0.0891, -0.0555], [-1.1403, 7.7953, 0.0185], [-1.3004, -1.4833, 7.5701]], "symbols": ["Pd", "Pd", "Pd", "Pd", "Pd", "Pd", "Pd", "Pd", "Pd", "Pd", "Pd", "Zn", "Pd", "Zn", "Pd", "Pd", "Pd", "Pd", "Pd", "Pd", "Sb", "Sb", "Sb", "Sb", "Bi", "Sb", "Bi"], "fractional_positions": [[0.48945, 0.50618, 0.51152], [0.78298, 0.77574, 0.72705], [0.4292, 0.67012, 0.17251], [0.49793, 0.33354, 0.8025], [0.15676, 0.43534, 0.64872], [0.83471, 0.52816, 0.41768], [0.63403, 0.17481, 0.47837], [0.40589, 0.84282, 0.51852], [0.19895, 0.31589, -0.02353], [0.74214, 0.62296, 1.02962], [-0.03904, 0.17427, 0.33209], [1.08377, 0.76951, 0.6151], [0.32062, 0.0091, 0.20299], [0.63472, 1.05167, 0.77364], [0.95766, 0.09943, 0.67733], [0.02629, 0.81878, 0.29086], [0.6479, 0.96521, 0.08639], [0.30908, -0.00177, 0.8353], [0.10699, 0.68909, 0.93333], [0.83613, 0.28784, 0.01963], [-0.00135, 0.00281, 0.00677], [0.72071, 0.84842, 0.3973], [0.27053, 0.13618, 0.52745], [0.43524, 0.68877, 0.8304], [0.53928, 0.31661, 0.1671], [0.83497, 0.4332, 0.73568], [0.14447, 0.50524, 0.2857]]}, "additives_sites": "One ordered arrangement, the lowest that the learned potential PET-MAD found on relaxing candidates. It also gave the starting volume.", "run_times": ["search of arrangements with the learned potential PET-MAD (27 atoms): 116 s on 16 vCPUs (Intel Xeon).", "r²SCAN relaxation of the cell (27 atoms): 4,812 s on 16 vCPUs (Intel Xeon).", "r²SCAN relaxation of the cell (27 atoms): 2,095 s on 60 vCPUs (Intel Xeon).", "r²SCAN bands in the DFT code (27 atoms): 145 s on 60 vCPUs (Intel Xeon)."]}